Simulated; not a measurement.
{"formula": "SnO2", "space_group": "P4_2/mnm", "property": "the bulk modulus, at the volume where the RPA's energy is least", "method": {"name": "the RPA on the bulk modulus, starting from the crystal as relaxed in r²SCAN", "program": "VASP 6.6.1; our DFT code", "by_quantity": ["bulk modulus: RPA"], "in_general": "Exact exchange plus correlation in the random-phase approximation (RPA), on r²SCAN's orbitals, at five volumes, without vibrations. The ground state's own method gives the curve's shape. Against measurements listed by Goldzak et al. (2022) and Levämäki et al. (2014), it missed on average by 2% for seven simple insulators, 4% for ten nonmagnetic transition metals and 7% for five soft metals. r²SCAN missed by 3, 8 and 6%. VASP gives the exchange and correlation energies, or our DFT code for a soft metal, and in a check the other repeats them. Our own scripts choose the cells, combine and extrapolate the runs, and fit the curve.", "caveats": ["The error is judged from the energies' scatter and their changes with the settings, and from the error of the volume, on which a modulus depends steeply. It leaves out the RPA's own error."]}, "notes": ["VASP calculated the energy by the RPA, with exact exchange, on r²SCAN's orbitals, at 9.90, 10.67, 11.50, 12.39 and 13.36 Å³ per atom. The cell's shape changes as it does under a slight pressure in r²SCAN. At each volume, r²SCAN relaxed the atoms.", "The error is judged from the energies' scatter and their changes with the settings, and from the error of the volume, on which a modulus depends steeply. It leaves out the RPA's own error. The calculations went as far as 63 k-points."], "values": {"bulk_modulus_by_the_RPA_in_GPa": 208}, "structure": {"cell": {"a": 4.76, "c": 3.201}, "sites": [["Sn", "2a", 0, 0, 0], ["O", "4f", 0.3059, 0.3059, 0]], "relaxed_in": "r²SCAN", "starting_structure": "a measured one from the Crystallography Open Database"}, "notes_on_the_results": {"notes": ["Bulk modulus by the RPA: 208 ± 15 GPa, at zero pressure and without vibrations. That is at 11.98 Å³ per atom, where its energy is least.", "From the same cells r²SCAN gives 203 GPa, at its own 12.09 Å³ per atom. The two methods' own moduli differ by no more than the error, so this doesn't settle which is the larger.", "At those volumes the RPA's energy lies 332, 110, 5, 0 and 73 meV per atom above the lowest of them, and r²SCAN's figures are 368, 131, 16, 0 and 64.", "r²SCAN's curve is scaled and tilted to fit the RPA's energies, which scatter about it by 0.5 meV per atom. The symmetry is kept, so nothing here tests whether the crystal is stable."], "on_the_method": {"uncertainty_of_the_calculation": {"bulk modulus": "14 GPa"}}}, "run_times": {"this_calculation": ["Our DFT code, r²SCAN relaxation in a fixed cell, 9 runs (6 atoms, 504 k-points): from 6 s (1 step) to 20 s (5 steps) on 4 vCPUs, summing to 1.7 min."]}}